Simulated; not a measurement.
{"formula": "GdBe13", "space_group": "Fm-3c", "property": "relaxed structure and formation energy", "method": {"name": "r²SCAN", "program": "dft", "known_error": "On alloys and other crystals with few anions or none in our tests, it missed measured formation enthalpies by 0.05 eV per atom and volumes by 1.5% on average. Its competing phases and elements may have used one too. Put on one zero, their energies agreed within 0.13 meV per atom in nine of ten, but about one magnetic run in fifty ended in another state."}, "notes": ["A learned potential took the relaxation's first steps, and DFT finished it. No distortion of lower symmetry was looked for, except any that an order of spins or orbitals brings, so the crystal may be unstable against one.", "The hull is built from a list of measured and predicted phases of these elements, in the same method. Most of those were relaxed by a learned potential and then loosely by DFT, which in a few left the potential's cell as it was.", "The states at the Fermi level are averaged over about 0.1 eV.", "A label such as Be1 counts that element's sites, in the structure's order.", "The formation energy is relative to ferromagnetic hcp Gd and hcp Be.", "Our list of phases has no other structure of this formula, so none was compared.", "r²SCAN can choose the wrong magnetic order in a metal."], "values": {"formation_energy_eV_per_atom": -0.187, "energy_above_hull_meV_per_atom": 0, "cohesive_energy_eV_per_atom": 4.0, "band_gap_eV": 0.0, "states_at_fermi_level_per_eV_per_atom": 0.17, "unenhanced_sommerfeld_coefficient_mJ_per_K2_per_mol_of_atoms": 0.41, "density_g_per_cm3": 3.42, "volume_Å3_per_atom": 9.52, "magnetic_order": "antiferromagnetic", "kind_of_order_is_decided_in_this_method": true, "net_moment_μB_per_formula_unit": 0.0, "dimensions_of_bonding": 3, "is_polar": false, "nearest_neighbours_Å": {"Be–Be": 2.14, "Gd–Be": 3.01}, "neighbours": {"Gd": "24 Be at 3.01 Å", "Be1": "12 Be at 2.14 Å [icosahedron]", "Be2": "10 Be at 2.14 to 2.32 Å and 2 Gd at 3.01 Å"}, "lowest_mixture_of_other_formulas": [{"formula": "Gd2Be17", "space_group": "R-3m", "share_of_atoms": 0.679, "formation_energy_eV_per_atom": -0.113, "structure_is_by_analogy": true}, {"formula": "Be", "share_of_atoms": 0.321}], "energy_above_that_mixture_meV_per_atom": -110}, "measured": ["The measured magnetic order is antiferromagnetic, in a spiral that propagates along c, by neutron diffraction, at low temperature (Vigneron et al., Journal of Physics F Metal Physics, 1982).", "The measured Néel temperature is 25 K, from the specific heat, on a single crystal (Hidaka et al., Physical Review B, 2020).", "The measured Weiss temperature is 22.4 K, from the magnetic susceptibility, on a single crystal (Hidaka et al., Physical Review B, 2020).", "The measured effective moment of the f ion is 7.94 μB, by magnetisation measurements, on a polycrystal (quoted by Hidaka et al., Physical Review B, 2020).", "A real order can be non-collinear, or repeat over a longer distance than any of the few arrangements that are calculated.", "Measured: density 3.363 g/cm³ (X-ray density)."], "structure": {"cell": {"a": 10.217}, "sites": [["Gd", "8a", 0.25, 0.25, 0.25], ["Be", "8b", 0, 0, 0], ["Be", "96i", 0, 0.1136, 0.1763]], "relaxed_in": "r²SCAN", "before_relaxation": {"source": "a calculated one from the Materials Project", "space_group": "Fm-3c", "cell": {"a": 10.234}, "sites": [["Gd", "8a", 0.25, 0.25, 0.25], ["Be", "8b", 0, 0, 0], ["Be", "96i", 0, 0.1135, 0.176]]}}, "notes_on_the_results": {"notes": ["The relaxed crystal is itself among the listed phases, one from the Materials Project, and the Materials Project or the COD lists a sample in its space group."]}, "run_times": {"relaxation_and_ground_state": ["r²SCAN single point (28 atoms, 4×4×4 k-mesh, spin-polarised): 12 s on 4 vCPUs (AMD EPYC).", "r²SCAN single point, 8 runs (spin-polarised): from 6 s (28 atoms, 6×6×6 k-mesh, light settings) to 33 s (56 atoms, 216 k-points) on 16 vCPUs (AMD EPYC), summing to 2.0 min.", "r²SCAN relaxation (28 atoms, 6×6×6 k-mesh, spin-polarised, 6 steps): 10 s on 16 vCPUs (AMD EPYC).", "r²SCAN single point with band energies (56 atoms, 216 k-points, bands at 66 k-points, spin-polarised): 64 s on 16 vCPUs (AMD EPYC).", "Together these used 53 vCPU-minutes."]}}